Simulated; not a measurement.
{"material": "Pd(001) on HfO₂(110) (polar orthorhombic hafnia structure)", "family": "metal films on oxides and halides", "design": {"metal": "Pd(001)", "substrate": "o-HfO2(110)"}, "interface": "Pd(001) on HfO₂(110) (polar orthorhombic hafnia structure)", "metal_structure": "fcc", "model": "A clean film on a clean face, at 0 K. It is strained to a common cell with at least six of its atoms to a layer, and never to a smaller one or a multiple of that, even where the two lattices match, so it usually meets the face at many different sites. The work of adhesion is the work to part them, or twice the metal's surface energy if that is less. The contact angle follows from it by the Young–Dupré equation.", "method": "r²SCAN+rVV10 with PAW at 450 eV, in the DFT code. The learned potential PET-MAD searched for the face's reconstruction and the film's placing, and DFT relaxed the lowest that it found, with the ceramic's lower half held and the film's outer layers rigid. There is no dipole correction. Each material's crystal and surface energy, and an insulator's band edges, were calculated once beforehand, and aren't among this design's timed runs.", "check_against_measurements": {"summary": "The work of adhesion was compared with published wetting, mostly read at second hand (Harding 1970, Ogino 1973, Li 1992, Gladkikh 2015, and others). Nearly all is of liquid drops, whose works were divided by 0.78, the median ratio of the liquids' measured tensions to the calculated surface energies. On 46 pairs, changes were 0.73 J/m² off, against 0.84 for predicting none, but changes of substrate alone were no better than predicting none, and Fe, Co and Ni on silica came out about 1 J/m² too low. So the least change is supported only for a change of metal. A single contact angle, fitted to all pairs, does better, at 0.60. Pairs that reacted in the laboratory were left out, though some are allowed here, such as Ti on MgO. The angle was not scored, and the height and the barrier are unchecked. Three pairs that were found later, on Y₂O₃ and BaTiO₃, were missed by 0.4 to 0.6 J/m², and leave those figures nearly as they are. Only 16 of the listed crystals were compared, so the rest are unchecked, as are films of Sb, Bi and compounds.", "properties": {"work of adhesion": {"bar": "missed, with an error in a change of 0.73 J/m² where at most 0.45 was allowed, and 73% of signs right where 80% were needed", "least_change_taken_as_resolved": "0.8 J/m²"}}, "failed": {"a work of adhesion's change between two substrates": "an error in a change of 0.68 J/m², against a bar of 0.45 and 0.60 for predicting no change"}}, "known_limit": "The work to part is the strained film's, while the metal's surface energy is the unstrained one. The contact angle, the cap on the work of adhesion and any interface energy therefore mix the two, and may be biased where the strain changes the film's area by over 5%, as it does in this cell. The size of that bias wasn't calculated.", "work_of_adhesion_J_per_m2": 1.65, "work_to_part_J_per_m2": 1.65, "work_to_part_before_sides_relax_J_per_m2": 1.98, "work_to_part_by_PET_MAD_J_per_m2": 1.12, "given_back_as_sides_relax_J_per_m2": {"film": 0.07, "ceramic": 0.26}, "contact_angle_degrees": 102, "metal_surface_energy_J_per_m2": 2.1, "ceramic_surface_energy_mean_of_both_faces_J_per_m2": 2.02, "first_layer_above_highest_ceramic_atom_angstrom": 2.08, "first_layer_to_nearest_ceramic_atom": {"Pd–O": {"least_angstrom": 2.06, "mean_angstrom": 2.56, "film_atoms": 16, "film_atoms_near_the_least": 8, "near_means_within_angstrom": 0.35}, "Pd–Hf": {"least_angstrom": 2.69, "mean_angstrom": 3.05, "film_atoms": 16, "film_atoms_near_the_least": 10, "near_means_within_angstrom": 0.35}}, "in_the_top_angstrom_of_a_cell_of_the_bare_face": "4 O and 2 Hf", "area_angstrom2": 109.7, "film_principal_strains": [-0.0278, -0.0687], "angle_as_laid_between_film_shortest_in_plane_bond_and_face_shortest_repeat_degrees": 43.8, "k_mesh": [4, 2, 1], "electron_barrier_with_HSE06_edges_eV": 3.49, "ceramic_HSE06_gap_on_its_mesh_eV": 6.14, "barrier_range_over_the_middle_atoms_eV": 0.43, "barrier_definition": "The bulk's HSE06 conduction edge, lined up on the electrostatic potential at the slab's middle atoms, less the slab's r²SCAN+rVV10 Fermi level. The range is the span of those atoms' line-ups. That span is between single sites of a thin, relaxed slab, and isn't the mean's error. In 173 test designs the innermost atoms alone moved the mean by at most about 0.25 eV.", "bulk_HSE06_and_r2SCAN_edges_seconds_on_16_CPUs": 103, "crystals": ["HfO₂ is indexed in Pca21, with a = 5.230 Å, b = 5.018 Å, c = 5.045 Å, as DFT relaxed it. It started from the Materials Project's entry mp-685097, which PET-MAD relaxed first."], "structure_relaxed_by_PET_MAD": {"cell_angstrom": [[-7.248, 0.0, 0.0], [0.0, -15.135, 0.0], [0.0, 0.0, 28.781]], "elements": ["O", "O", "O", "O", "O", "O", "O", "O", "O", "Hf", "Hf", "Hf", "Hf", "Hf", "Hf", "O", "O", "O", "O", "O", "O", "Hf", "Hf", "Hf", "Hf", "Hf", "Hf", "O", "O", "O", "O", "O", "O", "O", "O", "O", "O", "O", "O", "O", "O", "O", "O", "O", "O", "Hf", "Hf", "Hf", "Hf", "Hf", "Hf", "O", "O", "O", "O", "O", "O", "Hf", "Hf", "Hf", "Hf", "Hf", "Hf", "O", "O", "O", "O", "O", "O", "O", "O", "O", "O", "O", "O", "O", "O", "O", "O", "O", "O", "Hf", "Hf", "Hf", "Hf", "Hf", "Hf", "O", "O", "O", "O", "O", "O", "Hf", "Hf", "Hf", "Hf", "Hf", "Hf", "O", "O", "O", "O", "O", "O", "O", "O", "O", "Pd", "Pd", "Pd", "Pd", "Pd", "Pd", "Pd", "Pd", "Pd", "Pd", "Pd", "Pd", "Pd", "Pd", "Pd", "Pd", "Pd", "Pd", "Pd", "Pd", "Pd", "Pd", "Pd", "Pd", "Pd", "Pd", "Pd", "Pd", "Pd", "Pd", "Pd", "Pd", "Pd", "Pd", "Pd", "Pd", "Pd", "Pd", "Pd", "Pd", "Pd", "Pd", "Pd", "Pd", "Pd", "Pd", "Pd", "Pd", "Pd", "Pd", "Pd", "Pd", "Pd", "Pd", "Pd", "Pd", "Pd", "Pd", "Pd", "Pd", "Pd", "Pd", "Pd", "Pd"], "positions_angstrom": [[-2.454, -8.888, 5.5], [-2.454, -3.844, 5.5], [-2.454, -13.933, 5.5], [-6.848, -6.695, 5.515], [-6.848, -1.65, 5.515], [-6.848, -11.74, 5.515], [-2.361, -6.276, 5.672], [-2.361, -1.231, 5.672], [-2.361, -11.321, 5.672], [-4.039, -10.083, 5.947], [-4.039, -5.038, 5.947], [-4.039, -15.128, 5.947], [-0.706, -10.163, 5.973], [-0.706, -5.118, 5.973], [-0.706, -0.073, 5.973], [-5.944, -9.263, 6.04], [-5.944, -4.218, 6.04], [-5.944, -14.308, 6.04], [-4.441, -6.856, 6.796], [-4.441, -1.812, 6.796], [-4.441, -11.901, 6.796], [-2.484, -7.581, 7.228], [-2.484, -2.536, 7.228], [-2.484, -12.626, 7.228], [-6.286, -7.548, 7.247], [-6.286, -2.503, 7.247], [-6.286, -12.592, 7.247], [-0.796, -8.823, 7.596], [-0.796, -3.778, 7.596], [-0.796, -13.868, 7.596], [-3.631, -9.372, 7.706], [-3.631, -4.327, 7.706], [-3.631, -14.417, 7.706], [-0.757, -6.28, 7.702], [-0.757, -1.235, 7.702], [-0.757, -11.325, 7.702], [-5.897, -8.834, 9.059], [-5.897, -3.79, 9.059], [-5.897, -13.879, 9.059], [-3.083, -6.873, 9.101], [-3.083, -1.828, 9.101], [-3.083, -11.918, 9.101], [-5.81, -6.303, 9.154], [-5.81, -1.258, 9.154], [-5.81, -11.348, 9.154], [-0.362, -10.074, 9.394], [-0.362, -5.029, 9.394], [-0.362, -15.119, 9.394], [-4.152, -10.111, 9.566], [-4.152, -5.066, 9.566], [-4.152, -0.022, 9.566], [-2.184, -9.397, 9.977], [-2.184, -4.352, 9.977], [-2.184, -14.442, 9.977], [-0.678, -6.852, 10.44], [-0.681, -1.818, 10.433], [-0.681, -11.899, 10.436], [-5.976, -7.572, 10.854], [-5.985, -2.534, 10.858], [-5.981, -12.628, 10.844], [-2.491, -7.568, 11.015], [-2.508, -2.526, 11.006], [-2.496, -12.619, 11.01], [-4.326, -8.832, 11.218], [-4.32, -3.789, 11.234], [-4.32, -13.882, 11.238], [-7.055, -9.355, 11.284], [-7.036, -4.336, 11.304], [-7.06, -14.417, 11.291], [-4.186, -6.312, 11.338], [-4.232, -1.271, 11.324], [-4.206, -11.366, 11.314], [-2.204, -8.819, 12.714], [-2.154, -3.775, 12.704], [-2.175, -13.864, 12.737], [-6.461, -6.829, 12.731], [-6.518, -1.801, 12.744], [-6.493, -11.906, 12.711], [-2.019, -6.323, 12.834], [-2.078, -1.266, 12.775], [-2.043, -11.367, 12.8], [-3.849, -10.12, 13.036], [-3.822, -5.072, 13.087], [-3.854, -15.15, 13.06], [-0.375, -10.123, 13.101], [-0.34, -5.069, 13.145], [-0.406, -0.014, 13.132], [-5.638, -9.407, 13.613], [-5.604, -4.329, 13.684], [-5.677, -14.476, 13.642], [-4.152, -6.834, 14.253], [-4.152, -1.791, 14.221], [-4.167, -11.885, 14.166], [-2.192, -7.642, 14.518], [-2.198, -2.579, 14.474], [-2.217, -12.631, 14.52], [-6.034, -7.635, 14.571], [-6.061, -2.51, 14.584], [-6.039, -12.661, 14.549], [-0.522, -8.799, 14.612], [-0.492, -3.743, 14.699], [-0.541, -13.842, 14.723], [-3.192, -9.441, 14.905], [-3.094, -4.391, 14.926], [-3.259, -14.377, 14.914], [-0.416, -6.361, 14.929], [-0.555, -1.282, 14.889], [-0.418, -11.361, 14.896], [-9.662, -4.877, 16.899], [-7.404, -3.387, 17.053], [-8.725, -8.582, 17.169], [-7.346, -6.244, 17.009], [-5.147, -4.767, 17.041], [-10.854, -2.519, 17.059], [-9.472, -12.354, 17.22], [-7.271, -10.899, 16.953], [-5.897, -8.578, 17.156], [-10.992, -7.098, 17.013], [-8.613, -16.111, 16.943], [-7.208, -13.872, 16.986], [-5.018, -12.333, 17.083], [-10.926, -9.996, 16.843], [-5.817, -16.239, 17.081], [-10.909, -14.673, 16.905], [-10.942, -4.788, 19.277], [-9.155, -2.876, 19.171], [-10.996, -8.587, 19.234], [-9.172, -6.696, 19.14], [-7.378, -4.814, 19.282], [-5.546, -2.936, 19.164], [-10.957, -12.381, 19.384], [-9.166, -10.455, 19.173], [-7.328, -8.585, 19.375], [-5.548, -6.658, 19.16], [-11.0, -16.121, 19.214], [-9.146, -14.302, 19.14], [-7.361, -12.366, 19.247], [-5.523, -10.503, 19.1], [-7.326, -16.153, 19.303], [-5.535, -14.234, 19.111], [-9.165, -4.8, 21.336], [-7.353, -2.908, 21.336], [-9.165, -8.584, 21.336], [-7.353, -6.692, 21.336], [-5.541, -4.8, 21.336], [-10.977, -2.908, 21.336], [-9.165, -12.367, 21.336], [-7.353, -10.475, 21.336], [-5.541, -8.584, 21.336], [-10.977, -6.692, 21.336], [-9.165, -16.151, 21.336], [-7.353, -14.259, 21.336], [-5.541, -12.367, 21.336], [-10.977, -10.475, 21.336], [-5.541, -16.151, 21.336], [-10.977, -14.259, 21.336], [-10.977, -4.8, 23.282], [-9.165, -2.908, 23.282], [-10.977, -8.584, 23.282], [-9.165, -6.692, 23.282], [-7.353, -4.8, 23.282], [-5.541, -2.908, 23.282], [-10.977, -12.367, 23.282], [-9.165, -10.475, 23.282], [-7.353, -8.584, 23.282], [-5.541, -6.692, 23.282], [-10.977, -16.151, 23.282], [-9.165, -14.259, 23.282], [-7.353, -12.367, 23.282], [-5.541, -10.475, 23.282], [-7.353, -16.151, 23.282], [-5.541, -14.259, 23.282]]}, "structure_relaxed_by_DFT": {"cell_angstrom": [[-7.248, 0.0, 0.0], [0.0, -15.135, 0.0], [0.0, 0.0, 28.781]], "elements": ["O", "O", "O", "O", "O", "O", "O", "O", "O", "Hf", "Hf", "Hf", "Hf", "Hf", "Hf", "O", "O", "O", "O", "O", "O", "Hf", "Hf", "Hf", "Hf", "Hf", "Hf", "O", "O", "O", "O", "O", "O", "O", "O", "O", "O", "O", "O", "O", "O", "O", "O", "O", "O", "Hf", "Hf", "Hf", "Hf", "Hf", "Hf", "O", "O", "O", "O", "O", "O", "Hf", "Hf", "Hf", "Hf", "Hf", "Hf", "O", "O", "O", "O", "O", "O", "O", "O", "O", "O", "O", "O", "O", "O", "O", "O", "O", "O", "Hf", "Hf", "Hf", "Hf", "Hf", "Hf", "O", "O", "O", "O", "O", "O", "Hf", "Hf", "Hf", "Hf", "Hf", "Hf", "O", "O", "O", "O", "O", "O", "O", "O", "O", "Pd", "Pd", "Pd", "Pd", "Pd", "Pd", "Pd", "Pd", "Pd", "Pd", "Pd", "Pd", "Pd", "Pd", "Pd", "Pd", "Pd", "Pd", "Pd", "Pd", "Pd", "Pd", "Pd", "Pd", "Pd", "Pd", "Pd", "Pd", "Pd", "Pd", "Pd", "Pd", "Pd", "Pd", "Pd", "Pd", "Pd", "Pd", "Pd", "Pd", "Pd", "Pd", "Pd", "Pd", "Pd", "Pd", "Pd", "Pd", "Pd", "Pd", "Pd", "Pd", "Pd", "Pd", "Pd", "Pd", "Pd", "Pd", "Pd", "Pd", "Pd", "Pd", "Pd", "Pd"], "positions_angstrom": [[-2.454, -8.888, 5.5], [-2.454, -3.844, 5.5], [-2.454, -13.933, 5.5], [-6.848, -6.695, 5.515], [-6.848, -1.65, 5.515], [-6.848, -11.74, 5.515], [-2.361, -6.276, 5.672], [-2.361, -1.231, 5.672], [-2.361, -11.321, 5.672], [-4.039, -10.083, 5.947], [-4.039, -5.038, 5.947], [-4.039, -15.128, 5.947], [-0.706, -10.163, 5.973], [-0.706, -5.118, 5.973], [-0.706, -0.073, 5.973], [-5.944, -9.263, 6.04], [-5.944, -4.218, 6.04], [-5.944, -14.308, 6.04], [-4.441, -6.856, 6.796], [-4.441, -1.812, 6.796], [-4.441, -11.901, 6.796], [-2.484, -7.581, 7.228], [-2.484, -2.536, 7.228], [-2.484, -12.626, 7.228], [-6.286, -7.548, 7.247], [-6.286, -2.503, 7.247], [-6.286, -12.592, 7.247], [-0.796, -8.823, 7.596], [-0.796, -3.778, 7.596], [-0.796, -13.868, 7.596], [-3.631, -9.372, 7.706], [-3.631, -4.327, 7.706], [-3.631, -14.417, 7.706], [-0.757, -6.28, 7.702], [-0.757, -1.235, 7.702], [-0.757, -11.325, 7.702], [-5.897, -8.834, 9.059], [-5.897, -3.79, 9.059], [-5.897, -13.879, 9.059], [-3.083, -6.873, 9.101], [-3.083, -1.828, 9.101], [-3.083, -11.918, 9.101], [-5.81, -6.303, 9.154], [-5.81, -1.258, 9.154], [-5.81, -11.348, 9.154], [-0.362, -10.074, 9.394], [-0.362, -5.029, 9.394], [-0.362, -15.119, 9.394], [-4.152, -10.111, 9.566], [-4.152, -5.066, 9.566], [-4.152, -0.022, 9.566], [-2.184, -9.397, 9.977], [-2.184, -4.352, 9.977], [-2.184, -14.442, 9.977], [-0.676, -6.866, 10.418], [-0.677, -1.831, 10.416], [-0.677, -11.916, 10.411], [-5.974, -7.57, 10.847], [-5.98, -2.532, 10.854], [-5.978, -12.628, 10.838], [-2.488, -7.562, 11.006], [-2.5, -2.522, 11.002], [-2.492, -12.614, 11.0], [-4.326, -8.832, 11.214], [-4.32, -3.79, 11.232], [-4.319, -13.882, 11.233], [-7.04, -9.368, 11.273], [-7.024, -4.347, 11.293], [-7.037, -14.435, 11.28], [-4.192, -6.313, 11.331], [-4.222, -1.272, 11.317], [-4.21, -11.367, 11.308], [-2.188, -8.825, 12.683], [-2.143, -3.78, 12.685], [-2.154, -13.873, 12.703], [-6.469, -6.839, 12.713], [-6.502, -1.817, 12.727], [-6.496, -11.91, 12.693], [-2.016, -6.324, 12.8], [-2.055, -1.273, 12.76], [-2.031, -11.369, 12.762], [-3.844, -10.114, 13.018], [-3.819, -5.064, 13.064], [-3.843, -15.152, 13.04], [-0.373, -10.12, 13.088], [-0.344, -5.07, 13.133], [-0.386, -0.027, 13.122], [-5.635, -9.416, 13.607], [-5.606, -4.35, 13.68], [-5.658, -14.478, 13.634], [-4.146, -6.851, 14.203], [-4.14, -1.812, 14.168], [-4.151, -11.904, 14.117], [-2.187, -7.64, 14.485], [-2.185, -2.571, 14.464], [-2.2, -12.636, 14.475], [-6.03, -7.64, 14.551], [-6.035, -2.527, 14.576], [-6.02, -12.661, 14.524], [-0.521, -8.806, 14.601], [-0.495, -3.748, 14.682], [-0.529, -13.849, 14.695], [-3.17, -9.447, 14.867], [-3.094, -4.378, 14.896], [-3.225, -14.392, 14.873], [-0.429, -6.367, 14.891], [-0.508, -1.289, 14.865], [-0.419, -11.374, 14.86], [-9.624, -4.864, 16.885], [-7.341, -3.363, 16.988], [-8.755, -8.584, 17.098], [-7.317, -6.275, 16.969], [-5.128, -4.803, 16.954], [-10.946, -2.562, 16.99], [-9.512, -12.333, 17.145], [-7.304, -10.881, 16.909], [-5.89, -8.595, 17.094], [-10.991, -7.104, 16.907], [-8.712, -16.163, 16.93], [-7.296, -13.888, 16.922], [-5.097, -12.364, 17.052], [-10.957, -10.043, 16.802], [-5.854, -16.193, 17.037], [-10.936, -14.654, 16.858], [-10.974, -4.774, 19.223], [-9.151, -2.903, 19.083], [-10.967, -8.586, 19.168], [-9.186, -6.666, 19.062], [-7.36, -4.818, 19.217], [-5.562, -2.915, 19.094], [-10.981, -12.37, 19.309], [-9.151, -10.466, 19.111], [-7.347, -8.559, 19.294], [-5.532, -6.675, 19.09], [-10.97, -16.139, 19.142], [-9.159, -14.278, 19.081], [-7.341, -12.379, 19.182], [-5.53, -10.478, 19.054], [-7.358, -16.152, 19.252], [-5.532, -14.264, 19.054], [-9.164, -4.796, 21.246], [-7.351, -2.904, 21.246], [-9.164, -8.579, 21.246], [-7.351, -6.687, 21.246], [-5.539, -4.796, 21.246], [-10.976, -2.904, 21.246], [-9.164, -12.363, 21.246], [-7.351, -10.471, 21.246], [-5.539, -8.579, 21.246], [-10.976, -6.687, 21.246], [-9.164, -16.147, 21.246], [-7.351, -14.255, 21.246], [-5.539, -12.363, 21.246], [-10.976, -10.471, 21.246], [-5.539, -16.147, 21.246], [-10.976, -14.255, 21.246], [-10.976, -4.796, 23.192], [-9.164, -2.904, 23.192], [-10.976, -8.579, 23.192], [-9.164, -6.687, 23.192], [-7.351, -4.796, 23.192], [-5.539, -2.904, 23.192], [-10.976, -12.363, 23.192], [-9.164, -10.471, 23.192], [-7.351, -8.579, 23.192], [-5.539, -6.687, 23.192], [-10.976, -16.147, 23.192], [-9.164, -14.255, 23.192], [-7.351, -12.363, 23.192], [-5.539, -10.471, 23.192], [-7.351, -16.147, 23.192], [-5.539, -14.255, 23.192]]}, "run_times": ["search of a film's placings with PET-MAD (172 atoms): 209 s on 16 vCPUs (AMD EPYC).", "r²SCAN+rVV10 relaxation of a slab, 5 runs (64 to 172 atoms): 44 to 643 s each on 16 vCPUs (AMD EPYC, Intel Xeon).", "r²SCAN+rVV10 levels of a slab (172 atoms): 532 s on 16 vCPUs (Intel Xeon)."]}